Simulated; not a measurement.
{"material": "amorphous Si₀.₉Ba₀.₁O₁.₆₃N₀.₁₈ on GaN", "family": "amorphous insulators on GaN and silicon carbide", "design": {"channel": "GaN", "host": "Si", "guest": "Ba", "share": 0.1, "nitrogen": 0.1}, "what": "one cell of amorphous Si₀.₉Ba₀.₁O₁.₆₃N₀.₁₈", "formula": "Ba4N8O66Si37", "method": "Quenched from the melt with the learned potential PET-MAD, which also gave the vibrations, and relaxed with its cell in r²SCAN (our DFT code). The gap with vibrations is from one snapshot, so its difference from the gap at rest is noisy. A gap is at Γ. It passes over one filled level for every 20 anions, and up to as many empty ones that are spread over fewer than ten atoms. The optical permittivity is from r²SCAN in VASP.", "check_against_measurements": {"summary": "Barriers for holes were compared with 18 photoemission values from three groups, mostly of simple oxides on GaN. A change of insulator within one group's values was 0.63 eV off, against 1.03 eV for predicting no change, but among the metal oxides alone it was hardly better than predicting no change. Barriers for electrons failed the same check (1.6 eV off, no better than no change), and oxynitrides, the interface's own dipole and the other properties are unchecked.", "properties": {"barrier for holes": {"bar": "missed, with an error in a change of 0.63 eV, where 0.5 was allowed and predicting no change gives 1.03", "least_change_taken_as_resolved": "0.65 eV"}}, "failed": {"barrier for electrons": "an error in a change of 1.63 eV, against a bar of 0.50 and 1.60 for predicting no change"}}, "known_limit": "Against 12 measured cases on GaN and SiC, ten of this method's conduction edges were within about 0.8 eV, as often high as low. MgO's was about 3 eV too low, and that of an oxide of Al and Ti 1.5 eV too high. So a change in the barrier for electrons between insulators was no better than predicting none.", "caveats": ["By our own rule, a cell is partly crystallised if its cations' strongest Bragg peak is over half a perfect crystal's. Glassy ones have 0.15 to 0.4 of it, and some lie between.", "The hybrid's gaps of these glasses can miss those of real films by about 2 eV either way. Silica's is 9.9 eV against a measured 8.9 (Afanas'ev and Stesmans, 2000), and MgO's barriers on GaN are 2.3 eV for holes and 0.1 for electrons, against a measured 1.2 and 2.8 (Supardan and colleagues, 2019)."], "quench_ps": 13.8, "partly_crystallised": false, "density_g_cm3": 2.541, "optical_permittivity_zz": 2.287, "gap_ev": {"r2scan": 4.312, "hse06": 5.1, "dielectric_dependent_pbe0": 7.455, "dielectric_dependent_pbe0_with_vibrations": 7.274}, "cations": {"Ba": {"anions_around": 5.75, "median_bond_angstrom": 2.794}, "Si": {"anions_around": 4.0, "median_bond_angstrom": 1.632}}, "largest_force_left_ev_angstrom": 0.023, "structure_from_learned_potential": {"lattice_angstrom": [[12.17, 0.0, 0.0], [0.0, 12.17, 0.0], [0.0, 0.0, 12.17]], "sites_fractional": [["Si", 0.9267, 0.3268, 0.6816], ["Si", 0.8116, 0.7158, 0.2052], ["Si", 0.8399, 0.1328, 0.9989], ["Ba", 0.2396, 0.412, 0.248], ["Si", 0.2828, 0.9513, 0.7365], ["O", 0.3846, 0.3009, 0.3612], ["O", 0.8673, 0.2706, 0.3886], ["O", 0.5543, 0.7029, 0.9022], ["Si", 0.6802, 0.7365, 0.9424], ["O", 0.298, 0.9538, 0.8697], ["O", 0.9092, 0.6938, 0.299], ["O", 0.0576, 0.1178, 0.1753], ["Si", 0.415, 0.6444, 0.2209], ["O", 0.2319, 0.8247, 0.0275], ["O", 0.5496, 0.2971, 0.0379], ["O", 0.3381, 0.3691, 0.0434], ["O", 0.3426, 0.8601, 0.4663], ["O", 0.4391, 0.7063, 0.3378], ["O", 0.6721, 0.2581, 0.5009], ["Ba", 0.9294, 0.9092, 0.8886], ["O", 0.0096, 0.8197, 0.719], ["Si", 0.9866, 0.5842, 0.2882], ["Ba", 0.4747, 0.4542, 0.4422], ["Si", 0.6463, 0.9505, 0.4686], ["O", 0.8887, 0.7056, 0.0922], ["O", 0.2195, 0.3236, 0.8653], ["Si", 0.132, 0.4569, 0.6847], ["N", 0.7183, 0.6055, 0.2236], ["O", 0.0565, 0.3501, 0.651], ["Si", 0.3189, 0.348, 0.7813], ["O", 0.8137, 0.0973, 0.2774], ["Si", 0.0695, 0.9014, 0.6375], ["Si", 0.799, 0.1276, 0.7476], ["O", 0.9039, 0.199, 0.706], ["O", 0.9766, 0.9574, 0.5611], ["O", 0.1284, 0.4241, 0.0374], ["N", 0.7641, 0.8884, 0.5045], ["Si", 0.7644, 0.4796, 0.2734], ["O", 0.1078, 0.5473, 0.589], ["Si", 0.2557, 0.6963, 0.0424], ["O", 0.0859, 0.5036, 0.7995], ["Si", 0.9519, 0.5115, 0.8174], ["O", 0.3696, 0.0364, 0.682], ["Si", 0.4635, 0.3883, 0.9897], ["Si", 0.7805, 0.3309, 0.4698], ["N", 0.5248, 0.5095, 0.0272], ["O", 0.079, 0.5933, 0.3853], ["O", 0.1957, 0.1993, 0.3313], ["N", 0.7156, 0.6067, 0.0039], ["Si", 0.6532, 0.5344, 0.1031], ["Si", 0.1148, 0.0984, 0.2911], ["O", 0.7668, 0.8399, 0.2034], ["O", 0.81, 0.7256, 0.8836], ["O", 0.4278, 0.518, 0.2498], ["O", 0.289, 0.6651, 0.1696], ["O", 0.6325, 0.0416, 0.37], ["Si", 0.8454, 0.981, 0.5634], ["O", 0.13, 0.0129, 0.9948], ["O", 0.197, 0.992, 0.2779], ["O", 0.184, 0.217, 0.0471], ["O", 0.1385, 0.8367, 0.5416], ["O", 0.5507, 0.8622, 0.435], ["O", 0.3528, 0.651, 0.962], ["N", 0.9473, 0.5452, 0.9575], ["O", 0.6103, 0.0376, 0.5677], ["Si", 0.2163, 0.3327, 0.9952], ["O", 0.4936, 0.6941, 0.121], ["O", 0.1444, 0.6378, 0.0031], ["Si", 0.68, 0.0907, 0.2589], ["Si", 0.6587, 0.2836, 0.1187], ["Si", 0.2489, 0.9521, 0.9949], ["N", 0.9683, 0.1651, 0.9768], ["O", 0.3037, 0.8305, 0.6779], ["O", 0.8946, 0.5901, 0.7332], ["O", 0.0494, 0.5606, 0.1729], ["O", 0.3988, 0.8936, 0.2628], ["O", 0.7862, 0.1061, 0.8765], ["Si", 0.1796, 0.5709, 0.4787], ["Si", 0.4813, 0.6409, 0.9952], ["Si", 0.4365, 0.8344, 0.3761], ["Si", 0.0626, 0.541, 0.0396], ["O", 0.8471, 0.3695, 0.5792], ["O", 0.8366, 0.0993, 0.4992], ["O", 0.2561, 0.4751, 0.4392], ["O", 0.7558, 0.2218, 0.0539], ["O", 0.3249, 0.2406, 0.7062], ["N", 0.6823, 0.8585, 0.9941], ["O", 0.9013, 0.3886, 0.7964], ["O", 0.2659, 0.4409, 0.6987], ["O", 0.012, 0.0964, 0.3753], ["O", 0.3222, 0.005, 0.094], ["O", 0.8986, 0.4827, 0.2932], ["Si", 0.3771, 0.1542, 0.6211], ["Si", 0.3237, 0.9967, 0.228], ["Ba", 0.9013, 0.7009, 0.5729], ["Si", 0.8854, 0.1374, 0.3814], ["O", 0.6451, 0.0108, 0.1598], ["O", 0.8192, 0.0058, 0.6954], ["O", 0.6326, 0.2131, 0.2296], ["O", 0.7244, 0.4327, 0.396], ["N", 0.7001, 0.4131, 0.1622], ["O", 0.8297, 0.0103, 0.0619], ["O", 0.1558, 0.9831, 0.7029], ["Si", 0.3253, 0.187, 0.3751], ["Si", 0.0777, 0.131, 0.0438], ["O", 0.6884, 0.1854, 0.7018], ["O", 0.4963, 0.2106, 0.6016], ["Si", 0.848, 0.6388, 0.9826], ["Si", 0.2645, 0.7982, 0.5525], ["Si", 0.7283, 0.9249, 0.1], ["Si", 0.6214, 0.168, 0.5886], ["O", 0.3188, 0.1434, 0.502], ["O", 0.4288, 0.3785, 0.8553], ["O", 0.3798, 0.1004, 0.2889], ["O", 0.2623, 0.6709, 0.5145]]}, "structure_after_r2scan": {"lattice_angstrom": [[12.093, -0.121, -0.647], [-0.121, 12.355, 0.056], [-0.647, 0.056, 12.091]], "sites_fractional": [["Si", 0.9312, 0.3215, 0.6814], ["Si", 0.8215, 0.7097, 0.189], ["Si", 0.831, 0.126, 0.9946], ["Ba", 0.2407, 0.4147, 0.2541], ["Si", 0.2992, 0.9616, 0.7516], ["O", 0.3898, 0.3041, 0.377], ["O", 0.8534, 0.2631, 0.3705], ["O", 0.5287, 0.6963, 0.9128], ["Si", 0.6631, 0.7231, 0.9342], ["O", 0.3111, 0.9664, 0.8871], ["O", 0.9296, 0.6913, 0.2833], ["O", 0.0582, 0.1087, 0.1684], ["Si", 0.4111, 0.6467, 0.2334], ["O", 0.2328, 0.8319, 0.0274], ["O", 0.5468, 0.2976, 0.0375], ["O", 0.3361, 0.3697, 0.0486], ["O", 0.3346, 0.8525, 0.4793], ["O", 0.4339, 0.7063, 0.354], ["O", 0.6614, 0.257, 0.4806], ["Ba", 0.9061, 0.8953, 0.8886], ["O", 0.0157, 0.8294, 0.7343], ["Si", 0.0006, 0.5805, 0.2798], ["Ba", 0.4909, 0.4597, 0.459], ["Si", 0.6434, 0.9528, 0.4677], ["O", 0.8836, 0.7006, 0.0733], ["O", 0.2162, 0.3153, 0.8615], ["Si", 0.1262, 0.4633, 0.6803], ["N", 0.7322, 0.5984, 0.2117], ["O", 0.0582, 0.3496, 0.6555], ["Si", 0.3123, 0.35, 0.7835], ["O", 0.8115, 0.0754, 0.2786], ["Si", 0.0776, 0.9028, 0.6518], ["Si", 0.81, 0.1298, 0.7486], ["O", 0.9203, 0.1994, 0.7255], ["O", 0.9839, 0.957, 0.5645], ["O", 0.1304, 0.4349, 0.0183], ["N", 0.7659, 0.8969, 0.5062], ["Si", 0.7774, 0.4752, 0.2703], ["O", 0.1039, 0.5389, 0.57], ["Si", 0.2462, 0.704, 0.0472], ["O", 0.0787, 0.5214, 0.7835], ["Si", 0.9438, 0.523, 0.7943], ["O", 0.383, 0.0503, 0.7033], ["Si", 0.4579, 0.3905, 0.9993], ["Si", 0.7762, 0.3205, 0.4546], ["N", 0.5178, 0.5111, 0.0428], ["O", 0.1087, 0.5954, 0.3692], ["O", 0.1989, 0.2041, 0.3272], ["N", 0.7065, 0.5917, 0.989], ["Si", 0.6589, 0.5248, 0.0963], ["Si", 0.1153, 0.101, 0.292], ["O", 0.7784, 0.8318, 0.1939], ["O", 0.7788, 0.7118, 0.862], ["O", 0.4256, 0.522, 0.2618], ["O", 0.2822, 0.6711, 0.1772], ["O", 0.6234, 0.0238, 0.3531], ["Si", 0.8545, 0.9881, 0.5647], ["O", 0.1312, 0.0212, 0.9867], ["O", 0.1968, 0.9964, 0.2926], ["O", 0.1728, 0.2276, 0.0502], ["O", 0.1381, 0.8278, 0.5641], ["O", 0.5446, 0.8616, 0.458], ["O", 0.3343, 0.6471, 0.9736], ["N", 0.9393, 0.5502, 0.9353], ["O", 0.611, 0.0477, 0.5541], ["Si", 0.2106, 0.336, 0.9909], ["O", 0.4857, 0.6955, 0.1359], ["O", 0.1268, 0.6518, 0.0068], ["Si", 0.6762, 0.0734, 0.2486], ["Si", 0.6642, 0.2756, 0.1151], ["Si", 0.2498, 0.9598, 0.0012], ["N", 0.9571, 0.1606, 0.9708], ["O", 0.3212, 0.8429, 0.6966], ["O", 0.8807, 0.599, 0.7055], ["O", 0.0407, 0.5443, 0.1614], ["O", 0.3882, 0.8942, 0.2805], ["O", 0.7709, 0.0988, 0.8678], ["Si", 0.1953, 0.5706, 0.4842], ["Si", 0.4665, 0.6392, 0.0115], ["Si", 0.4261, 0.8307, 0.3946], ["Si", 0.0566, 0.5432, 0.0279], ["O", 0.8498, 0.3493, 0.5688], ["O", 0.8507, 0.1055, 0.4996], ["O", 0.2777, 0.4822, 0.4533], ["O", 0.7516, 0.2136, 0.0476], ["O", 0.3301, 0.2525, 0.7028], ["N", 0.6842, 0.8445, 0.9826], ["O", 0.899, 0.3981, 0.7792], ["O", 0.2596, 0.4485, 0.707], ["O", 0.0163, 0.1063, 0.3718], ["O", 0.3173, 0.0131, 0.1115], ["O", 0.9127, 0.4833, 0.3051], ["Si", 0.3833, 0.1617, 0.6315], ["Si", 0.3203, 0.0014, 0.2459], ["Ba", 0.9084, 0.7179, 0.5528], ["Si", 0.8873, 0.1351, 0.3777], ["O", 0.6413, 0.9945, 0.1452], ["O", 0.8327, 0.0125, 0.695], ["O", 0.6383, 0.1975, 0.2188], ["O", 0.7315, 0.4315, 0.3873], ["N", 0.7116, 0.4045, 0.1568], ["O", 0.8239, 0.0057, 0.058], ["O", 0.1707, 0.989, 0.7072], ["Si", 0.3296, 0.1911, 0.3848], ["Si", 0.0747, 0.1309, 0.0384], ["O", 0.7087, 0.1959, 0.6853], ["O", 0.5032, 0.2149, 0.6098], ["Si", 0.835, 0.63, 0.9626], ["Si", 0.2682, 0.7975, 0.5742], ["Si", 0.7274, 0.9161, 0.0911], ["Si", 0.6221, 0.1747, 0.5781], ["O", 0.3181, 0.1431, 0.5096], ["O", 0.4233, 0.3858, 0.8637], ["O", 0.3839, 0.1031, 0.3084], ["O", 0.2682, 0.6698, 0.5465]]}, "run_times": ["r²SCAN and HSE06 on the channel's crystal in our DFT code (4 atoms): 11 s on 16 vCPUs (Intel Xeon).", "melt, quench and vibrations of the glass with PET-MAD, 6 runs (115 atoms): 1,349 to 2,740 s each on 4 vCPUs (AMD EPYC, Intel Xeon).", "r²SCAN relaxation of the glass in our DFT code, 6 runs (115 atoms): 161 to 673 s each on 16 vCPUs (Intel Xeon).", "levels of the glass in our DFT code, once with HSE06 and twice with dielectric-dependent PBE0, 6 runs (115 atoms): 286 to 429 s each on 16 vCPUs (Intel Xeon).", "melt and quench of the insulator on the channel with PET-MAD, 10 runs (295 atoms): 573 to 3,715 s each on 16 vCPUs (AMD EPYC, Intel Xeon).", "r²SCAN relaxation of the stack in our DFT code, 10 runs (385 atoms): 445 to 1,154 s each on 16 vCPUs (Intel Xeon)."]}